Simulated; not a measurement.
{"formula": "FrGa(SO4)2", "space_group": "P-3", "property": "spin–orbit splittings at the band edges", "method": {"name": "r²SCAN with spin–orbit coupling", "program": "dft", "known_error": "In our tests on 11 semiconductors with no atom heavier than tellurium, r²SCAN's split-off energies were typically 5% under the measured ones (in Carrier and Wei, arXiv:cond-mat/0403409), while its gaps are usually too narrow, and its spin splittings have had only one test against measurement (Sakano et al., arXiv:1205.3005)."}, "notes": ["The bands, and so the gap, were made self-consistent with spin–orbit coupling, with no atom moved.", "The crystal has an inversion, which with time reversal keeps every level twofold, so no band's spins are split.", "The remaining notes are on the crystal's structure and ground state.", "Rough estimates, from structures that learned potentials relaxed, put some other structures of this formula higher, and DFT didn't calculate them.", "Nearly all the compounds of Fr from which the hull is built are copies of like elements' compounds, so a missing competing phase is likelier than usual.", "The gap in r²SCAN is typically 20 to 30% too narrow, by our tests."], "structure": {"cell": {"a": 4.821, "c": 9.147}, "sites": [["Fr", "1a", 0, 0, 0], ["Ga", "1b", 0, 0, 0.5], ["S", "2d", "1/3", "2/3", 0.3198], ["O", "2d", "1/3", "2/3", 0.1609], ["O", "6g", 0.0666, 0.3563, 0.3736]], "relaxed_in": "r²SCAN", "starting_structure": "a guess, made by putting other elements into another crystal's structure, with its cell estimated from like compounds, by learned potentials and a fit to DFT's volumes"}, "values": {"r²SCAN_gap_without_the_coupling_eV": 5.64, "r²SCAN_gap_with_the_coupling_eV": 5.61, "valence_top_at": "A", "conduction_bottom_at": "Γ", "valence_spin_splitting_meV": 0, "valence_spin_splitting_coefficient_α_eV_Å": 0, "conduction_spin_splitting_meV": 0, "conduction_spin_splitting_coefficient_α_eV_Å": 0}, "ground_state": {"method": "r²SCAN", "program": "dft", "energy_above_hull_meV_per_atom": 0, "magnetic_order": "none"}, "notes_on_the_results": {"notes": ["Without the coupling, neither edge is a threefold level that lies clear of the other bands, so no split-off energy is given."]}, "run_times": {"this_property": ["r²SCAN+SOC single point with band energies (12 atoms, 75 k-points, with a search for the band edges over many further k-points): 44 s on 16 vCPUs (AMD EPYC)."]}}